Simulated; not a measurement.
{"formula": "Zr4IrSi", "space_group": "P4/mcc", "property": "relaxed structure and formation energy", "method": {"name": "r²SCAN", "program": "dft", "known_error": "On alloys and other crystals with few anions or none in our tests, it missed measured formation enthalpies by 0.05 eV per atom and volumes by 1.5% on average. Its competing phases and elements may have used any of our builds. Put on one zero, their energies agreed within 0.13 meV per atom in nine of ten, but about one magnetic run in fifty ended in another state."}, "notes": ["A learned potential took the relaxation's first steps, and DFT finished it. No distortion of lower symmetry was looked for, except any that an order of spins or orbitals brings, so the crystal may be unstable against one.", "The values with spin–orbit coupling rest on a further run, with no atom moved. All the others leave it out.", "The hull is built from a list of measured and predicted phases of these elements, in the same method. Most of those were relaxed by a learned potential and then loosely by DFT, which in a few left the potential's cell as it was.", "In our tests the cohesive energies of 22 transition metals missed by 0.4 eV per atom on average, and a compound carries its elements' errors in proportion.", "The states at the Fermi level are averaged over about 0.1 eV.", "The formation energy is relative to ω-Zr (lower in r²SCAN than its usual form), fcc Ir and diamond Si.", "Our list of phases has no other structure of this formula, so none was compared."], "structure": {"cell": {"a": 6.57, "c": 5.533}, "sites": [["Zr", "8m", 0.1616, 0.3351, 0], ["Ir", "2a", 0, 0, 0.25], ["Si", "2c", 0.5, 0.5, 0.25]], "relaxed_in": "r²SCAN", "before_relaxation": {"source": "a calculated one from the Alexandria database", "space_group": "P4/mcc", "cell": {"a": 6.58, "c": 5.551}, "sites": [["Zr", "8m", 0.1629, 0.3363, 0], ["Ir", "2a", 0, 0, 0.25], ["Si", "2c", 0.5, 0.5, 0.25]]}}, "values": {"formation_energy_eV_per_atom": -0.72, "energy_above_hull_meV_per_atom": 76, "cohesive_energy_eV_per_atom": 6.48, "band_gap_eV": 0.0, "states_at_fermi_level_per_eV_per_atom": 1.07, "unenhanced_sommerfeld_coefficient_mJ_per_K2_per_mol_of_atoms": 2.53, "density_g_per_cm3": 8.14, "volume_Å3_per_atom": 19.9, "magnetic_order": "none", "formation_energy_with_spin_orbit_eV_per_atom": -0.727, "band_gap_with_spin_orbit_eV": 0.0, "states_at_fermi_level_with_spin_orbit_per_eV_per_atom": 1.05, "dimensions_of_bonding": 3, "is_polar": false, "nearest_neighbours_Å": {"Ir–Ir": 2.77, "Si–Si": 2.77, "Zr–Ir": 2.81}, "neighbours": {"Zr": "2 Ir at 2.81 Å, 2 Si at 2.83 Å and 11 Zr at 3.03 to 3.51 Å", "Ir": "2 Ir at 2.77 Å and 8 Zr at 2.81 Å", "Si": "2 Si at 2.77 Å and 8 Zr at 2.83 Å"}, "lowest_mixture_of_other_formulas": [{"formula": "Zr2Ir", "space_group": "Pnma", "share_of_atoms": 0.5, "formation_energy_eV_per_atom": -0.765, "structure_is_from": "Alexandria"}, {"formula": "Zr2Si", "space_group": "I4/mcm", "share_of_atoms": 0.5, "formation_energy_eV_per_atom": -0.827, "structure_is_from": "the Materials Project"}], "energy_above_that_mixture_meV_per_atom": 76}, "notes_on_the_results": {"notes": ["No lower state came from starting with parallel or opposed spins. The first, coarse run had moments, which died in the relaxation."]}, "run_times": {"relaxation_and_ground_state": ["The learned potential PET-MAD, first guess at the structure, which DFT may not use (12 atoms): 9 s on 4 vCPUs (Intel Xeon).", "r²SCAN single point, 15 runs (12 atoms): from 9 s (128 k-points, light settings) to 34 s (128 k-points, spin-polarised, light settings) on 4 vCPUs (AMD EPYC), summing to 5.9 min.", "r²SCAN single point, 3 runs (spin-polarised, light settings): from 12 s to 16 s (both of those: 24 atoms, 64 k-points) on 16 vCPUs (AMD EPYC), summing to 41 s.", "r²SCAN relaxation, 2 runs (12 atoms, 160 k-points, spin-polarised, 5 steps): 19 to 21 s each on 16 vCPUs (AMD EPYC).", "r²SCAN single point with band energies (12 atoms, 180 k-points, bands at 106 k-points): 10 s on 16 vCPUs (AMD EPYC).", "r²SCAN single point with density of states (12 atoms, 108 k-points, 864-point k-mesh for the density of states): 10 s on 16 vCPUs (AMD EPYC).", "r²SCAN+SOC single point with density of states (12 atoms, 108 k-points, 864-point k-mesh for the density of states): 27 s on 16 vCPUs (AMD EPYC).", "Together these used 58 vCPU-minutes."]}}